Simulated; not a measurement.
{"formula": "Zr3Al3C5", "space_group": "P6_3/mmc", "property": "dilute substitutional solute", "of": {"solute": "Ta"}, "method": {"name": "r²SCAN supercell, relaxed in a fixed cell and corrected for its strain", "program": "dft", "known_error": "In pure non-magnetic metals, plain r²SCAN missed 22 measured heats of solution by 0.13 eV on average and up to 0.5, 32 changes of volume by 0.6 Å³ and up to 3.8, with transition metals' the worst, and 18 bindings with a vacancy by 0.07 eV and up to 0.2, and all three heats at saturation were 0.3 to 0.7 eV too high; no compound was checked."}, "notes": ["One atom of Ta took the place of one of Zr or Al or C in a supercell of 154 atoms that repeats every 8.9 Å, and the atoms were relaxed in the fixed cell. Each of seven unlike sites was calculated.", "An element's sites are numbered in the order in which the structure lists them."], "values": {"replaces": "Zr", "site": ["Zr", "2a", 0, 0, 0], "heat_of_solution_from_its_element_eV": -1.46, "chemical_potential_of_the_replaced_atom_for_that_heat_from_its_element_eV": -2.1, "heat_of_solution_at_saturation_eV": 0.03, "change_of_volume_Å3_per_solute_atom": -4.9}, "structure": {"cell": {"a": 3.348, "c": 27.638}, "sites": [["Zr", "2a", 0, 0, 0], ["Zr", "4f", "1/3", "2/3", 0.5955], ["Al", "2b", 0, 0, 0.25], ["Al", "4f", "1/3", "2/3", 0.1774], ["C", "2c", "1/3", "2/3", 0.25], ["C", "4e", 0, 0, 0.1525], ["C", "4f", "1/3", "2/3", 0.0502]], "relaxed_in": "r²SCAN", "starting_structure": "a calculated one from the Materials Project"}, "ground_state": {"method": "r²SCAN", "program": "dft", "energy_above_hull_meV_per_atom": 0, "magnetic_order": "none"}, "notes_on_the_results": {"notes": ["Its heat of solution on Zr1 is −1.46 eV, counted from bcc Ta (space group Im-3m), so dissolving it gives off heat. That is for the growth of the host that favours the solute most, with a chemical potential, counted from the element at 0 K, of −2.10 eV for Zr, in equilibrium with elemental C and solid Zr₂Al₃C₄ from the Materials Project. The heat would be −1.19 eV on Zr2, 0.06 eV on Al2, 0.96 eV on Al1, 6.85 eV on C1, 8.22 eV on C2 and 9.97 eV on C3, in the growth that favours each. So those differences needn't be site preferences. The Ta prefers the site of Zr1 to that of Al2 by 1.59 eV where the host is grown poorest in Zr, the site of Zr1 to that of Al2 by 1.45 eV where it is poorest in Al, and the site of Zr1 to that of Al2 by 1.29 eV where it is poorest in C. At saturation the heat on Zr1 is 0.03 eV, with chemical potentials, counted from the elements at 0 K, of −1.06 eV for Ta and −1.67 eV for Zr, in equilibrium with solid Zr₂Al₃C₄ from the Materials Project and solid ZrTaC₂ from the Materials Project. With little or no cost even then, it may dissolve far beyond the dilute limit, or form a compound that isn't listed.", "With the Ta on Zr1, relaxing moves the nearest atoms: 6 C by 0.06 Å inwards. The Ta stays on the site, and as nearest neighbours has 6 C at 2.32 Å. By the cell's stress and the host's bulk modulus, each atom of Ta would shrink the crystal by 4.9 Å³, or 41% of a mean atom's volume. The Ta has next to no moment.", "On Zr2 the Ta would change the volume by −4.3 Å³, has next to no moment, and has 6 C at 2.19 to 2.47 Å. On Al2 it would change the volume by +6.3 Å³, has next to no moment, and has 4 C at 2.06 Å. On Al1 it would change the volume by +7.1 Å³, has next to no moment, and has 4 C at 2.03 to 2.12 Å. On C1 it would change the volume by +9.0 Å³, ends 1.48 Å off the site, has a moment of 0.30 μB, and has 4 C at 2.21 to 2.63 Å and 2 Al at 2.58 to 2.61 Å.", "No site between the atoms was calculated. Each cell was relaxed again after the Ta had been pushed 0.3 Å off its place, so that no symmetry could hold it. That lowered the cell's energy by 0.14 eV for the lone Ta on Al1 and 7.62 eV for the lone Ta on C1, and the results above are for those forms. A lower form may still have been missed. Zero-point motion and the entropy of vibrations are left out."]}, "run_times": {"this_property": ["Choice of a supercell, 2 runs: 1 to 2 s each on 16 vCPUs (AMD EPYC).", "r²SCAN single point (22 atoms, 1,029 k-points): 69 s on 16 vCPUs (AMD EPYC).", "r²SCAN single point, 26 runs: from 38 s (154 atoms, 9 k-points, spin-polarised) to 15 min (154 atoms, 147 k-points) on 16 vCPUs (AMD EPYC), summing to 1.9 h.", "r²SCAN single point (154 atoms, 147 k-points, spin-polarised): 25 min on 32 vCPUs (Intel Xeon).", "r²SCAN relaxation in a fixed cell, 25 runs (154 atoms, 9 k-points): from 33 s (5 steps) to 13 min (spin-polarised, 19 steps) on 16 vCPUs (AMD EPYC), summing to 61 min.", "Together these used 60 vCPU-hours.", "Its runs, timed or not, include those on the perfect crystal, but not any shared ones behind its elements' energies and its competing phases."]}}